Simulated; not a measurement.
{"formula": "LaAl2", "space_group": "Fd-3m", "property": "relaxed structure and ground state", "method": {"name": "r²SCAN+rVV10", "program": "dft", "in_general": "The crystal is relaxed with density functional theory in a plane-wave PAW code, using r²SCAN+rVV10, with spin. That is r²SCAN, a meta-GGA functional, with the nonlocal rVV10 term for dispersion forces. DFT starts from a learned potential's guess (PET-MAD or PET-OMat) where that lies near the starting structure, and from the starting structure too where the guess goes far. A few collinear magnetic orders are tried wherever a moment survives, and the relaxation keeps the starting symmetry unless such an order lowers it. All this is at 0 K, for perfectly ordered crystals, without zero-point energy, spin–orbit coupling or a Hubbard U."}, "structure": {"origin_choice": 2, "cell": {"a": 8.111}, "sites": [["La", "8a", 0.125, 0.125, 0.125], ["Al", "16d", 0.5, 0.5, 0.5]], "relaxed_in": "r²SCAN+rVV10", "starting_structure": "a calculated one from the Materials Project", "before_relaxation": {"space_group": "Fd-3m", "origin_choice": 2, "cell": {"a": 8.129}, "sites": [["La", "8a", 0.125, 0.125, 0.125], ["Al", "16d", 0.5, 0.5, 0.5]]}}, "values": {"volume_Å3_per_atom": 22.23, "density_g_per_cm3": 4.8, "formation_energy_eV_per_atom": -0.547, "cohesive_energy_eV_per_atom": 4.45, "band_gap_eV": 0.0, "magnetic_order": "none"}, "notes_on_the_results": {"notes": ["Relaxed LaAl₂: space group Fd-3m, 6 atoms in the primitive cell, 22.23 Å³ per atom, 4.80 g/cm³", "Neighbours: La has 12 Al at 3.36 Å and 4 La at 3.51 Å. Al has 6 Al at 2.87 Å and 6 La at 3.36 Å [icosahedron].", "Formation energy: −0.547 eV per atom, from double hcp La (space group P6_3/mmc) and fcc Al (space group Fm-3m).", "Magnetism: no moments. No lower state came from starting with parallel or opposed spins.", "Band gap (r²SCAN+rVV10): none, so it is a metal. The density of states at the Fermi level, averaged over about 0.1 eV, is 0.61 per eV per atom."]}, "run_times": {"this_calculation": ["r²SCAN+rVV10 single point, 9 runs: from 5 s (6 atoms, 6×6×6 k-mesh, light settings) to 16 s (12 atoms, 108 k-points, spin-polarised, light settings) on 4 vCPUs (Intel Xeon), summing to 76 s.", "r²SCAN+rVV10 single point (12 atoms, 108 k-points, spin-polarised, light settings): 8 s on 16 vCPUs (AMD EPYC).", "r²SCAN+rVV10 relaxation (6 atoms, 7×7×7 k-mesh, 4 steps): 6 s on 4 vCPUs (Intel Xeon).", "r²SCAN+rVV10 single point with band energies (6 atoms, 7×7×7 k-mesh, bands at 72 k-points): 8 s on 4 vCPUs (Intel Xeon).", "Together these used 8.1 vCPU-minutes."]}}